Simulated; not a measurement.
{"formula": "K4H3F", "space_group": "Pm-3m", "property": "Bader charges", "method": {"name": "r²SCAN, with Bader's analysis of the density", "program": "our DFT code", "known_error": "In our tests on over 100 crystals, our DFT code's and VASP's mean charges of an element differed by 0.01 e in the median, and by about 0.3 e at most, in perchlorates, where our DFT code's match a calculation with all the electrons."}, "notes": ["A Bader charge is not an oxidation state: in a salt it's usually smaller, and in an alloy it also counts how the atoms share the space.", "Our own script averages the atoms' charges, and gives any maximum of the density on a bond between two like atoms of a non-metal or metalloid to those atoms.", "The remaining notes are on the crystal's structure and ground state.", "The gap in r²SCAN is typically 20 to 30% too narrow, by our tests."], "structure": {"cell": {"a": 5.536}, "sites": [["K", "1a", 0, 0, 0], ["K", "3c", 0, 0.5, 0.5], ["H", "3d", 0.5, 0, 0], ["F", "1b", 0.5, 0.5, 0.5]], "relaxed_in": "r²SCAN", "starting_structure": "a calculated one from the Alexandria database"}, "values": {"mean_charges_e": {"K": 0.8, "H": -0.77, "F": -0.89}, "mean_basin_volumes_Å3": {"K": 22.8, "H": 19.4, "F": 20.5}}, "ground_state": {"method": "r²SCAN", "program": "our DFT code", "energy_above_hull_meV_per_atom": 9, "magnetic_order": "none"}, "run_times": {"this_property": ["Our DFT code, r²SCAN single point with Bader charges (8 atoms, 256 k-points): 8 s on 4 vCPUs (Intel Xeon)."]}}